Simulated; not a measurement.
{"formula": "CsNS2O4F2", "space_group": "P2_1/c", "property": "Bader charges", "method": {"name": "r²SCAN, with Bader's analysis of the density", "program": "our DFT code", "known_error": "In our tests on over 100 crystals, our DFT code's and VASP's mean charges of an element differed by 0.01 e in the median, and by about 0.3 e at most, in perchlorates, where our DFT code's match a calculation with all the electrons."}, "notes": ["A Bader charge is not an oxidation state: in a salt it's usually smaller, and in an alloy it also counts how the atoms share the space.", "Our own script averages the atoms' charges, and gives any maximum of the density on a bond between two like atoms of a non-metal or metalloid to those atoms.", "The remaining notes are on the crystal's structure and ground state.", "The gap in r²SCAN is typically 20 to 30% too narrow, by our tests."], "structure": {"cell": {"a": 7.913, "b": 8.479, "c": 12.163, "beta": 120.49}, "sites": [["Cs", "4e", 0.2328, 0.2422, 0.0901], ["N", "4e", 0.3888, 0.7092, 0.4466], ["S", "4e", 0.2152, 0.6044, 0.3447], ["S", "4e", 0.3595, 0.6827, 0.041], ["O", "4e", 0.0943, 0.535, 0.3882], ["O", "4e", 0.1773, 0.5986, 0.9849], ["O", "4e", 0.2885, 0.5091, 0.2815], ["O", "4e", 0.4619, 0.1011, 0.3778], ["F", "4e", 0.0734, 0.7275, 0.24], ["F", "4e", 0.3409, 0.693, 0.6335]], "relaxed_in": "r²SCAN", "starting_structure": "a calculated one from the Materials Project"}, "values": {"mean_charges_e": {"Cs": 0.95, "N": -1.76, "S": 3.88, "O": -1.38, "F": -0.72}, "mean_basin_volumes_Å3": {"Cs": 37.6, "N": 16.7, "S": 4.1, "O": 18.9, "F": 16.1}}, "ground_state": {"method": "r²SCAN", "program": "our DFT code", "energy_above_hull_meV_per_atom": 105, "magnetic_order": "none"}, "notes_on_the_results": {"notes": ["The basins leave out 3% of the cell, where the density is under 0.001 electrons per bohr³."]}, "run_times": {"this_property": ["Our DFT code, r²SCAN single point with Bader charges (40 atoms, 60 k-points): 37 s on 16 vCPUs (AMD EPYC)."]}}